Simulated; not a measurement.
{"formula": "Fe2CoAl2B2", "space_group": "Cmmm", "property": "magnetic ground state among collinear orders", "method": {"name": "r²SCAN", "program": "dft", "known_error": "On metals of V to Ni other than oxides and halides in our tests, it told rightly whether a magnet has a net moment or is an antiferromagnet in 82 of 96, made strong magnets' net moments 14% too large on average, and gave moments to 13 of 22 that have no magnetic order. Its competing phases and elements may have used any of our builds. Put on one zero, their energies agreed within 0.13 meV per atom in nine of ten, but about one magnetic run in fifty ended in another state."}, "notes": ["The moments are spins alone, and a site's is that within a sphere whose radius is about 0.4 of its atom's shortest bond.", "r²SCAN puts the magnetic metals Cr, Fe and Co too low in energy beside many of their compounds, so one that has been made can seem unstable, most of all where that element is among its competing phases.", "Plain r²SCAN's moments in the antiferromagnetic metals that we tested were about right where the measured ones are large, but 1 to 2 μB too high where those are about 2 μB or less. Plain r²SCAN also gives moments, small or large, to many metals that have no magnetic order."], "caution": "Some of these results are doubtful; see the notes after them.", "structure": {"cell": {"a": 2.911, "b": 16.719, "c": 2.829}, "sites": [["Fe", "4i", 0, 0.183, 0], ["Co", "2a", 0, 0, 0], ["Al", "4j", 0, 0.4173, 0.5], ["B", "4j", 0, 0.2795, 0.5]], "relaxed_in": "r²SCAN", "starting_structure": "a calculated one, made by putting other elements into a structure from the Materials Project or the Crystallography Open Database and relaxing it with the learned potential PET-OMat"}, "values": {"magnetic_order": "antiferromagnetic", "kind_of_order_is_decided_in_this_method": false, "net_moment_μB_per_formula_unit": 0.0, "site_moments_μB": {"Fe": [1.82, -1.82], "Co": [0.77, -0.77]}, "list_of_orders": [{"order": "parallel spins (1.4 μB on Fe)", "energy_meV_per_magnetic_atom": 0}, {"order": "the ground state's order (spins opposed in none of the Fe–Fe pairs at 2.65 Å, all at 2.85 Å, none at 2.88 Å and none of the Co–Fe pairs at 3.03 Å)", "energy_meV_per_magnetic_atom": 5.0}, {"order": "spins opposed in none of the Fe–Fe pairs at 2.65 Å, none at 2.85 Å, none at 2.88 Å and half of the Co–Fe pairs at 3.03 Å", "energy_meV_per_magnetic_atom": 19.2}, {"order": "spins opposed in all of the Fe–Fe pairs at 2.65 Å, all at 2.85 Å, none at 2.88 Å and none of the Co–Fe pairs at 3.03 Å", "energy_meV_per_magnetic_atom": 42}]}, "ground_state": {"method": "r²SCAN", "program": "dft", "energy_above_hull_meV_per_atom": 6}, "notes_on_the_results": {"notes": ["By their coarse meshes of k-points, the list's energies can be several meV off.", "The magnetic order is undecided, since the lowest states are too close to rank with confidence. One of them has a net moment of 3.2 μB per formula unit, and the values are for another. Spins are parallel out to 2.67 Å, and opposed in all of the Co–Co pairs at 2.83 Å and in all of the Fe–Fe pairs at 2.83 Å. The spins form alternating (001) layers, 2.8 Å apart.", "This is the lowest state found from 20 collinear starts. The list's distances and energies, per Fe or Co atom, are from rougher runs with fewer k-points, on the structure relaxed from parallel spins. With the two compared states relaxed and with the full k-points, this state lies 0.9 meV per Fe or Co atom below parallel spins. The list leaves out further states, from +46 up."]}}